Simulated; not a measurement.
{"fragment": "F2", "formula": "F2", "face": "C54-TiSi₂(131)", "about": "Part of a network of reactions for the thermal atomic layer deposition of TiSi2 on itself. The slab was cut from the crystal at rev-vdW-DF2's lattice (a = 4.805, b = 8.267, c = 8.541 Å), and is 7.5 Å thick, with its lowest 50% of atoms held and Si and Ti outermost. In rev-vdW-DF2 its surface energy is 10% above that of the lowest face that was tried, (111), at chemical potentials midway between those of the film's equilibria with its two neighbouring solids. In rev-vdW-DF2's tests of this slab with Cl, CO and an adatom, a finer k-mesh than the energies' moved an energy of adsorption by up to 0.01 eV (0.8%), a wider cell (where the site was the same) by 0.008 eV (0.5%), and more held layers by 0.01 eV (0.7%), where the percentages are of those energies' mean size. By rev-vdW-DF2's static energies this ending would take up more Si even at the film's Si-poor limit, so a lone fragment here binds to a face that would probably be partly covered. The film is taken to be this form of the crystal, though it may grow in another, or be amorphous.", "method": "Plane-wave PAW DFT. rev-vdW-DF2 made the structures and vibrations, from starts that learned potentials proposed, and r²SCAN+rVV10, optB88-vdW and RPBE are single points on those structures. optB88-vdW is close kin to rev-vdW-DF2, so their agreement shows little, and RPBE has no dispersion, so it binds large fragments too weakly. A star marks what is adsorbed. Each fragment is alone in its cell on a clean face, where a film that grows is crowded and rough. Energies are electronic, with no zero-point energy unless they say so. The slab is Ti24Si48, with its lowest 36 atoms held, in a cell of 1.11 nm² by 25 Å, with a dipole correction. Its k-mesh is 2×2 shifted for structures and 3×3 shifted for energies, which are extrapolated from a Gaussian smearing of 0.2 eV. Each energy had a search for lower electronic states. rev-vdW-DF2's also tested for a magnet, and the other methods have spin only where it found one. Free molecules and solids were relaxed in rev-vdW-DF2 too, in cells and meshes of their own, and each method has one cutoff for them and the slab. Atoms count as bonded within 1.22 times the sum of their covalent radii plus 0.1 Å, and hollows of different stacking aren't told apart. Wavenumbers are with the slab held still, so by the reduced mass the stretch of a bond to one of its atoms is too low, by up to about half where that atom is much the lighter.", "search": "The learned potential PET-MAD relaxed 40 starts, which were made by docking it at random sites. Another learned potential relaxed 48 more starts. DFT relaxed 1 of the proposed structures.", "known_errors": ["Against 9 binding energies of H, O and small molecules on Ru, Rh and Ir, derived from measurements, the mean absolute error was 0.33 eV (29% of the mean size) in rev-vdW-DF2, 0.49 (43%) in r²SCAN+rVV10, 0.33 (29%) in optB88-vdW and 0.29 (25%) in RPBE. In rev-vdW-DF2, all of them were too strong. RPBE's error is mostly that of NH₃ and two alkanes, which it binds too weakly or not at all. In rev-vdW-DF2, 7 differences between them of over 0.2 eV (0.61 on average) were 25% off, and 100% had the right sign. So rev-vdW-DF2 missed our pass mark (0.2 eV and 25%, with differences under 50% off and 85% right in sign). Trends between faces are barely tested. No measured case had a halogen, a precursor or a large ligand, or was on Mo or a compound.", "A random 75 early fragments were searched again, about three times as hard and from another seed. In rev-vdW-DF2 that found a state over 0.1 eV lower (3% of a mean formation energy) in 6 of them, by at most 0.8 eV. The larger ones among them had had about 50 to 65 starts on PET-MAD, where later ones have 112."], "first_starts_that_became_something_else_on_PET-MAD": {"2 F*": 40}, "outcome": "No minimum was found in which it stays whole. In rev-vdW-DF2 the lowest of its starts relaxed to 2 F*.", "run_times": ["a search for a fragment's poses with the learned potential PET-MAD (74 atoms): 115 s on 16 vCPUs (AMD EPYC).", "relaxations with a learned potential, and not DFT (74 atoms): 10 s on one shared H100.", "rev-vdW-DF2 relaxation of a slab, 2 runs (72 to 74 atoms): 31 to 247 s each on 16 vCPUs (AMD EPYC).", "rev-vdW-DF2 single point on a slab, with a search for lower electronic states, 2 runs (72 atoms): 14 to 344 s each on 16 vCPUs (AMD EPYC).", "r²SCAN+rVV10 single point on a slab, with a search for lower electronic states (72 atoms): 104 s on 16 vCPUs (AMD EPYC).", "optB88-vdW single point on a slab, with a search for lower electronic states (72 atoms): 31 s on 16 vCPUs (AMD EPYC).", "RPBE single point on a slab, with a search for lower electronic states (72 atoms): 40 s on 16 vCPUs (Intel Xeon)."]}